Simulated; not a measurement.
{"formula": "SnGeS3", "space_group": "P2_1/c", "property": "the band gap in LAK, TASK, mTASK or HLE17, semilocal stand-ins for a hybrid", "method": {"name": "a meta-GGA made for gaps, starting from the crystal as relaxed in r²SCAN+rVV10", "program": "VASP 6.6.1", "settings": {"functional": "LAK"}, "run_in": "LAK", "in_general": "Each meta-GGA is self-consistent on the ground state's structure and magnetic order, without spin–orbit coupling. Against measured gaps, our mean signed errors for s–p semiconductors and for insulators over 4.5 eV were: TASK +0.1 and −0.5 eV, mTASK +0.4 and +0.5, LAK −0.2 and −2.4, HLE17 −0.3 and −1.7, and r²SCAN −0.6 and −2.5. All were low for oxides with empty d shells, and TASK averaged −0.7 in oxides and fluorides. VASP gives the levels, and our own scripts find the band edges. Any check in GPAW calls Libxc through a wrapper of our own for LAK and HLE17, and makes some of its PAW files afresh."}, "values": {"band_gap_in_LAK_in_eV": 1.87, "excess_of_the_least_direct_gap_over_the_band_gap_in_LAK_in_eV": 0.21}, "structure": {"cell": {"a": 7.312, "b": 10.14, "c": 6.849, "beta": 105.2}, "sites": [["Sn", "4e", 0.1234, 0.0802, 0.2743], ["Ge", "4e", 0.3177, 0.7093, 0.4966], ["S", "4e", 0.0529, 0.6769, 0.9196], ["S", "4e", 0.2225, 0.5054, 0.415], ["S", "4e", 0.4907, 0.2159, 0.6873]], "relaxed_in": "r²SCAN+rVV10", "starting_structure": "a measured one from the Crystallography Open Database"}, "notes_on_the_results": {"notes": ["Band gap in LAK, by VASP, on the structure that r²SCAN+rVV10 gave: 1.87 eV, indirect, from the zone-boundary point k = (0.5, 0, 0) to Γ. The least direct gap is 2.07 eV, at a point near k = (0.29, 0, 0.03). Here k is in the reciprocal axes of the conventional cell.", "Band gap in r²SCAN+rVV10 itself, by our DFT code in the ground state: 1.64 eV, indirect, from the zone-boundary point k = (0.5, 0, 0) to Γ."]}, "run_times": {"this_calculation": ["VASP, LAK ground state and band-edge search (20 atoms, 20 k-points): 21 min on 16 vCPUs (AMD EPYC)."]}}